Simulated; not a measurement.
{"material": "P-3m1 PtSe₂(0001) on P4₂/mnm SnO₂(100)", "family": "metals on semiconductors and insulators", "design": {"substrate": "SnO2", "film": "PtSe2", "fit": 1}, "method": "One abrupt interface between two stoichiometric slabs in vacuum, at 0 K, with the film strained to the substrate. Indices are on the axes of each space group's standard setting. Each crystal was relaxed beforehand in r²SCAN+rVV10 in VASP. The learned potential PET-MAD ranked its faces and endings, and with D3 chose the arrangement, and but for magnetic metals and some other magnets set the film's thinning and inner displacements and each slab's far face, which DFT holds as they are. r²SCAN+rVV10 in our DFT code (PAW, 480 eV, dipole correction) relaxed up to 6 Å on each side of the interface, and the same atoms of each slab alone, for up to three pairs of endings. The values are those of the pair with the highest work of separation less the cost of its two cuts, which is the potential's less what the bare slabs gain in DFT. Band edges are those of the unstrained bulk crystals in HSE06, plus any spin–orbit shift from r²SCAN in VASP, lined up by the atoms' potentials in each slab's middle, and followed to the interface along any field there.", "check_against_measurements": {"summary": "The barriers were compared with published measurements on 249 pairs, whatever face was measured and with a pair's two barriers related by its measured gap, and were 0.45 eV off for electrons and 0.53 for holes (root mean square), with the largest misses on wide gaps. Their differences between two substrates under one metal beat predicting none, though for electrons only narrowly without the gaps of over 5 eV, but those between two metals on one substrate didn't: they were 0.44 eV off against 0.38, though 70% of those measured at 0.2 eV or more had the right sign. The works were compared with those of 62 pairs, mostly from liquid drops on ceramics or glass and then raised by 28% (the median by which the solid metals' calculated surface energies exceed their liquids' measured surface tensions), and were 0.76 J/m² too high on average, most of all on nitrides, SiC and diamond, and their differences were worse than predicting none (1.04 against 0.54 J/m²). The dipole is unchecked. Where two metals' barriers were calculated to differ by 0.65 eV or more, the measured difference was typically a third of that, so a ranking of metals is the calculation's, and may not hold in real contacts. The 25 electron barriers that were calculated at 0.6 eV or less, with 1.5 eV or more for holes, were 0.5 eV too low on average. About a fifth of the library was added after this comparison: most of its magnets, ordered alloys and semimetals, every crystal of over 24 atoms, and those with Pr, Nd or a noble gas. Eleven electron barriers with those metals, seven of them Cr's, were then 0.77 eV off, or 0.43 without Cr on BN, which was 2.2 eV too low. Three more were stopped unfinished.", "properties": {"electron barrier": {"bar": "missed, with an error in a change of substrate of 0.63 eV, against a bar of 0.40 and 1.31 for predicting no change", "least_change_taken_as_resolved": "0.65 eV"}, "hole barrier": {"bar": "missed, with an error in a change of substrate of 0.80 eV, against a bar of 0.40 and 1.71 for predicting no change", "least_change_taken_as_resolved": "0.8 eV"}}, "failed": {"a barrier's change between two metals on one substrate": "an error of 0.44 eV, against a bar of 0.40 and 0.38 for predicting no change", "work of separation": "an error in a change of 1.04 J/m², against a bar of 0.45 and 0.54 for predicting no change"}}, "known_limit": "Against measurements of liquid metals on crystals with a gap, this method's works of separation did worse than predicting no change. They are those of ideal, clean faces, and can be many times the measured ones, above all on diamond, SiC and nitrides.", "warnings": ["Nothing tests how far the two crystals would react in time, or whether this interface could be grown. Other faces, endings or oxygen contents can give very different values."], "caution": "Some of these results are doubtful; see the notes after them.", "substrate": {"formula": "SnO2", "space_group": "P4_2/mnm", "lattice_lengths_A": [4.752, 4.752, 3.205], "face": "(100)", "cells_in_the_ending": 1, "outer_planes_before_relaxing": "O, Sn at 0.9 Å, O at 1.8 Å, O at 2.4 Å", "on_the_relaxed_bare_face": "each element's outermost atom lies at a depth of 0.0 Å for O and 1.0 Å for Sn", "hse06_gap_eV": 2.85, "r2scan_rvv10_gap_without_spin_orbit_coupling_eV": 1.75, "spin_orbit_coupling_included": true, "bare_ionisation_energy_eV": 9.29, "bare_electron_affinity_eV": 6.43}, "film": {"formula": "PtSe2", "space_group": "P-3m1", "lattice_lengths_A": [3.73, 3.73, 5.346], "face": "(0001)", "cells_in_the_ending": 1, "outer_planes_before_relaxing": "Se, Pt at 1.3 Å, Se at 2.6 Å", "on_the_relaxed_bare_face": "each element's outermost atom lies at a depth of 0.0 Å for Se and 1.3 Å for Pt", "note": "The lattice lengths are the unstrained crystal's, and the bare levels the strained film's.", "bare_work_function_eV": 4.96}, "fit": "5 cells of PtSe₂(0001) on 4 of SnO₂(100), with [1-100] along [001], in 60.9 Å² and 141 atoms; the film is strained by +1.9% and −0.8% in the plane and −0.7% along its normal", "values": {"electron_barrier_eV": -0.25, "hole_barrier_eV": 3.11, "work_of_separation_J_per_m2": 0.41, "shortest_distance_across_A": 2.91, "interface_dipole_eV": -1.22}, "standard_errors": {"electron_barrier_eV": 0.25, "hole_barrier_eV": 0.25, "interface_dipole_eV": 0.25}, "definitions": {"electron_barrier_eV": "The substrate's conduction edge less the Fermi level.", "hole_barrier_eV": "The Fermi level less the substrate's valence edge.", "work_of_separation_J_per_m2": "The energy to part the interface into two relaxed slabs, with the film still strained.", "shortest_distance_across_A": "The shortest distance between an atom of the substrate and one of the film.", "interface_dipole_eV": "How far joining raises the film's levels against the substrate's, from where a common vacuum level puts them.", "standard_errors": "Rough allowances for tied endings, a field in a slab, charge in r²SCAN's bands or a semimetal's gap on the k-mesh. They aren't statistical, and leave out the method's own error."}, "search": ["the learned potential PET-MAD, with D3's dispersion, relaxed 32 placings, and has a work of separation of 0.43 J/m² for this one", "SnO₂ ends, before relaxing and in one cell of its face, in O, Sn at 0.9 Å, O at 1.8 Å, O at 2.4 Å", "PtSe₂ ends, before relaxing and in one cell of its face, in Se, Pt at 1.3 Å, Se at 2.6 Å"], "other_endings": [], "bonding": "shortest distance across 2.91 Å (Se–O, the film's atom first); contacts within 1.17 times their covalent radii and 0.7 Å of both atoms' shortest: none", "structure": {"cell_A": [[-6.41, 0.0, 0.0], [-3.205, -9.504, 0.0], [0.0, 0.0, 48.0]], "symbols": "O Sn O O Sn O O Sn O O Sn O O Sn O O Sn O O Sn O O Sn O O Sn O O Sn O O Sn O O Sn O O Sn O O Sn O O Sn O O Sn O O Sn O O Sn O O Sn O O Sn O O Sn O O Sn O O Sn O O Sn O O Sn O O Sn O O Sn O O Sn O O Sn O O Sn O O Sn O O Sn O Se Pt Se Se Pt Se Se Pt Se Se Pt Se Se Pt Se Se Pt Se Se Pt Se Se Pt Se Se Pt Se Se Pt Se Se Pt Se Se Pt Se Se Pt Se Se Pt Se Se Pt Se", "substrate_atoms": 96, "positions_from_the_learned_potential_A": [[-6.41, -3.03, 6.87], [-4.81, -2.43, 7.91], [-6.41, -1.33, 8.77], [-4.81, -3.78, 9.42], [-6.41, -4.75, 10.31], [-4.81, -0.93, 11.22], [-6.41, -3.3, 11.77], [-4.81, -2.38, 12.68], [-6.41, -1.45, 13.6], [-4.81, -3.83, 14.13], [-6.41, -4.75, 15.06], [-4.81, -0.92, 15.98], [-6.41, -3.3, 16.51], [-4.81, -2.38, 17.43], [-6.41, -1.45, 18.36], [-4.81, -3.83, 18.89], [-6.41, -4.75, 19.81], [-4.81, -0.91, 20.75], [-6.41, -3.31, 21.3], [-4.81, -2.37, 22.18], [-6.41, -1.42, 23.1], [-4.8, -3.7, 23.74], [-6.41, -4.8, 24.57], [-4.8, -0.63, 25.64], [-3.21, -3.03, 6.87], [-1.6, -2.43, 7.91], [-3.2, -1.33, 8.77], [-1.6, -3.78, 9.42], [-3.21, -4.75, 10.31], [-1.6, -0.93, 11.22], [-3.2, -3.3, 11.77], [-1.6, -2.38, 12.68], [-3.2, -1.45, 13.6], [-1.6, -3.83, 14.13], [-3.2, -4.75, 15.06], [-1.6, -0.92, 15.98], [-3.2, -3.3, 16.51], [-1.6, -2.38, 17.43], [-3.2, -1.45, 18.36], [-1.6, -3.83, 18.89], [-3.2, -4.75, 19.81], [-1.6, -0.92, 20.75], [-3.21, -3.32, 21.3], [-1.6, -2.37, 22.18], [-3.2, -1.42, 23.1], [-1.6, -3.7, 23.74], [-3.2, -4.8, 24.56], [-1.6, -0.6, 25.66], [-6.41, -7.78, 6.87], [-4.81, -7.18, 7.91], [-6.41, -6.08, 8.77], [-4.81, -8.53, 9.42], [-6.41, -9.5, 10.31], [-4.81, -5.68, 11.22], [-6.41, -8.05, 11.77], [-4.81, -7.13, 12.68], [-6.41, -6.2, 13.6], [-4.81, -8.58, 14.13], [-3.2, 0.0, 15.06], [-4.81, -5.68, 15.98], [-6.41, -8.05, 16.51], [-4.81, -7.13, 17.43], [-6.41, -6.2, 18.36], [-4.81, -8.58, 18.89], [-3.2, 0.0, 19.81], [-4.81, -5.67, 20.74], [-6.41, -8.07, 21.29], [-4.81, -7.12, 22.17], [-6.41, -6.17, 23.1], [-4.81, -8.46, 23.73], [-3.2, -0.04, 24.57], [-4.8, -5.39, 25.64], [-3.21, -7.78, 6.87], [-8.01, -7.18, 7.91], [-3.2, -6.08, 8.77], [-8.01, -8.53, 9.42], [-3.21, -9.5, 10.31], [-8.01, -5.68, 11.22], [-3.2, -8.05, 11.77], [-8.01, -7.13, 12.68], [-3.2, -6.2, 13.6], [-8.01, -8.58, 14.13], [0.0, 0.0, 15.06], [-8.01, -5.68, 15.98], [-3.2, -8.05, 16.51], [-8.01, -7.13, 17.43], [-3.2, -6.2, 18.36], [-8.01, -8.58, 18.89], [0.0, 0.0, 19.81], [-8.01, -5.66, 20.75], [-3.2, -8.07, 21.29], [-8.01, -7.12, 22.17], [-3.21, -6.17, 23.09], [-8.01, -8.45, 23.73], [-6.41, -0.05, 24.57], [-8.01, -5.38, 25.64], [-5.06, -5.84, 41.13], [-4.01, -3.94, 39.83], [-6.17, -3.94, 38.56], [-5.15, -5.83, 35.86], [-4.1, -3.93, 34.57], [-6.25, -3.93, 33.28], [-5.24, -5.83, 30.64], [-4.19, -3.93, 29.36], [-6.34, -3.92, 28.07], [-8.27, -7.74, 41.13], [-7.22, -5.84, 39.83], [-2.96, -5.84, 38.56], [-8.36, -7.73, 35.86], [-7.3, -5.83, 34.57], [-3.04, -5.83, 33.28], [-8.44, -7.73, 30.62], [-7.39, -5.84, 29.35], [-3.14, -5.85, 28.09], [-5.06, -2.04, 41.13], [-4.01, -0.13, 39.83], [-6.17, -0.13, 38.56], [-5.15, -2.03, 35.86], [-4.1, -0.13, 34.57], [-6.25, -0.13, 33.28], [-5.23, -2.02, 30.63], [-4.18, -0.13, 29.36], [-6.34, -0.12, 28.11], [-1.86, -0.13, 41.13], [-4.01, -7.74, 39.83], [-6.17, -7.74, 38.56], [-1.95, -0.13, 35.86], [-4.1, -7.73, 34.57], [-6.25, -7.73, 33.28], [-2.03, -0.14, 30.64], [-4.19, -7.74, 29.38], [-6.33, -7.74, 28.05], [-1.86, -3.94, 41.13], [-0.81, -2.04, 39.83], [-2.96, -2.04, 38.56], [-1.95, -3.93, 35.86], [-0.89, -2.03, 34.57], [-3.04, -2.03, 33.28], [-2.03, -3.95, 30.62], [-0.99, -2.04, 29.36], [-3.13, -2.04, 28.06]], "relaxed_positions_A": [[-6.41, -3.03, 6.87], [-4.81, -2.43, 7.91], [-6.41, -1.33, 8.77], [-4.81, -3.78, 9.42], [-6.41, -4.75, 10.31], [-4.81, -0.93, 11.22], [-6.41, -3.3, 11.77], [-4.81, -2.38, 12.68], [-6.41, -1.45, 13.6], [-4.81, -3.83, 14.13], [-6.41, -4.75, 15.06], [-4.81, -0.92, 15.98], [-6.41, -3.3, 16.51], [-4.81, -2.38, 17.43], [-6.41, -1.45, 18.36], [-4.81, -3.83, 18.89], [-6.41, -4.75, 19.81], [-4.81, -0.93, 20.72], [-6.41, -3.31, 21.28], [-4.81, -2.37, 22.18], [-6.41, -1.4, 23.07], [-4.81, -3.69, 23.74], [-6.41, -4.8, 24.59], [-4.8, -0.73, 25.58], [-3.21, -3.03, 6.87], [-1.6, -2.43, 7.91], [-3.2, -1.33, 8.77], [-1.6, -3.78, 9.42], [-3.21, -4.75, 10.31], [-1.6, -0.93, 11.22], [-3.2, -3.3, 11.77], [-1.6, -2.38, 12.68], [-3.2, -1.45, 13.6], [-1.6, -3.83, 14.13], [-3.2, -4.75, 15.06], [-1.6, -0.92, 15.98], [-3.2, -3.3, 16.51], [-1.6, -2.38, 17.43], [-3.2, -1.45, 18.36], [-1.6, -3.83, 18.89], [-3.2, -4.75, 19.81], [-1.6, -0.93, 20.72], [-3.21, -3.32, 21.28], [-1.6, -2.37, 22.18], [-3.2, -1.39, 23.06], [-1.6, -3.69, 23.74], [-3.2, -4.81, 24.56], [-1.61, -0.67, 25.62], [-6.41, -7.78, 6.87], [-4.81, -7.18, 7.91], [-6.41, -6.08, 8.77], [-4.81, -8.53, 9.42], [-6.41, -9.5, 10.31], [-4.81, -5.68, 11.22], [-6.41, -8.05, 11.77], [-4.81, -7.13, 12.68], [-6.41, -6.2, 13.6], [-4.81, -8.58, 14.13], [-3.2, 0.0, 15.06], [-4.81, -5.68, 15.98], [-6.41, -8.05, 16.51], [-4.81, -7.13, 17.43], [-6.41, -6.2, 18.36], [-4.81, -8.58, 18.89], [-3.2, 0.0, 19.81], [-4.81, -5.68, 20.72], [-6.41, -8.07, 21.29], [-4.81, -7.12, 22.18], [-6.41, -6.15, 23.07], [-4.8, -8.45, 23.73], [-3.2, -0.05, 24.57], [-4.8, -5.45, 25.61], [-3.21, -7.78, 6.87], [-8.01, -7.18, 7.91], [-3.2, -6.08, 8.77], [-8.01, -8.53, 9.42], [-3.21, -9.5, 10.31], [-8.01, -5.68, 11.22], [-3.2, -8.05, 11.77], [-8.01, -7.13, 12.68], [-3.2, -6.2, 13.6], [-8.01, -8.58, 14.13], [0.0, 0.0, 15.06], [-8.01, -5.68, 15.98], [-3.2, -8.05, 16.51], [-8.01, -7.13, 17.43], [-3.2, -6.2, 18.36], [-8.01, -8.58, 18.89], [0.0, 0.0, 19.81], [-8.01, -5.68, 20.73], [-3.2, -8.07, 21.28], [-8.01, -7.12, 22.18], [-3.21, -6.15, 23.06], [-8.02, -8.44, 23.75], [-6.41, -0.06, 24.58], [-8.02, -5.44, 25.6], [-5.06, -5.84, 41.07], [-4.01, -3.94, 39.78], [-6.16, -3.94, 38.5], [-5.15, -5.83, 35.81], [-4.09, -3.93, 34.52], [-6.24, -3.93, 33.23], [-5.25, -5.83, 30.6], [-4.19, -3.93, 29.31], [-6.34, -3.92, 28.0], [-8.26, -7.74, 41.07], [-7.21, -5.84, 39.78], [-2.96, -5.84, 38.5], [-8.35, -7.74, 35.81], [-7.3, -5.83, 34.52], [-3.04, -5.84, 33.23], [-8.44, -7.73, 30.58], [-7.4, -5.84, 29.3], [-3.14, -5.85, 28.04], [-5.06, -2.04, 41.07], [-4.01, -0.14, 39.78], [-6.16, -0.14, 38.5], [-5.15, -2.03, 35.81], [-4.09, -0.13, 34.52], [-6.24, -0.13, 33.23], [-5.24, -2.03, 30.59], [-4.19, -0.13, 29.31], [-6.34, -0.11, 28.05], [-1.85, -0.14, 41.07], [-4.01, -7.74, 39.78], [-6.16, -7.74, 38.5], [-1.94, -0.13, 35.81], [-4.09, -7.73, 34.52], [-6.24, -7.74, 33.23], [-2.04, -0.15, 30.6], [-4.19, -7.74, 29.33], [-6.34, -7.74, 28.0], [-1.85, -3.94, 41.07], [-0.8, -2.04, 39.78], [-2.96, -2.04, 38.5], [-1.94, -3.93, 35.81], [-0.89, -2.03, 34.52], [-3.04, -2.03, 33.23], [-2.03, -3.94, 30.58], [-0.99, -2.03, 29.31], [-3.14, -2.04, 28.0]], "largest_force_eV_per_A": 0.017}, "notes_on_the_results": {"warnings": ["The Fermi level has reached r²SCAN's own conduction band, whose carriers hold it back, so the barriers are less sure. The edges are read just behind the relaxed atoms.", "A negative barrier's size isn't reliable, since the edges were corrected after the charge had settled, and the k-mesh misses the band's extremum. It means that there is little or no barrier, and that the other is about the gap.", "PtSe₂ has few states at its Fermi level, which its faces, strain or doping can therefore move, and it's calculated without spin–orbit coupling. On this k-mesh its slab shows a gap of 0.27 eV, within which that level is unsure, and the standard errors allow half of it.", "The calculated cell of PtSe₂ differs in shape from its measured one by over 5%, so the fit and the strains may not be the real crystal's."]}, "run_times": ["structure search with the learned potential PET-MAD and D3 (141 atoms): 408 s on 16 vCPUs (AMD EPYC).", "r²SCAN+rVV10 potentials and edges of a bulk crystal in our DFT code (6 atoms): 6 s on 16 vCPUs (Intel Xeon).", "HSE06 band edges of a bulk crystal in our DFT code (6 atoms): 5 s on 16 vCPUs (AMD EPYC).", "r²SCAN+rVV10 relaxation of a slab in our DFT code, 3 runs (45 to 141 atoms): 33 to 494 s each on 16 vCPUs (AMD EPYC).", "r²SCAN+rVV10 single point of a slab in our DFT code, 2 runs (96 to 141 atoms): 341 to 543 s each on 60 vCPUs (AMD EPYC, Intel Xeon).", "r²SCAN+rVV10 single point of a slab in our DFT code (45 atoms): 156 s on 16 vCPUs (AMD EPYC)."]}